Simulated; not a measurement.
{"formula": "BaNd2CuO5", "space_group": "P4/mbm", "property": "band gap and magnetic moments under pressure", "method": {"name": "r²SCAN, from cells of slightly less and more volume with the shape and atoms relaxed, at 0 K", "program": "our DFT code", "known_error": "In our tests of r²SCAN on nine mostly stiff crystals without moments, the gap's dE/d ln V was on average 1.0 eV from the measured one and its dE/dP 7 meV per GPa, though a soft crystal's error per GPa can be many times that, and those tests say nothing of a magnet's slopes; none of those tests used our PAW files with 4f in the core."}, "notes": ["With 4f held in the core, the band edges are those of the other electrons, and the real crystal may have a 4f level between them.", "The remaining notes are on the crystal's structure and ground state.", "Nd is calculated as trivalent, with its 4f electrons held in the core, so their moment and levels are left out. Its PAW file is pslibrary's, regenerated with an added f projector that was set by agreement with VASP.", "r²SCAN can choose the wrong magnetic order, or give one to a crystal that really has none."], "caution": "Some of these results are doubtful; see the notes after them.", "values": {"gap_slope_with_pressure_meV_per_GPa": 5.5, "gap_slope_with_log_volume_eV": -0.73, "least_direct_gap_slope_with_log_volume_eV": null, "log_moment_slope_with_log_volume": 0.1, "hydrostatic_bulk_modulus_GPa": 134}, "structure": {"cell": {"a": 6.72, "c": 5.824}, "sites": [["Ba", "2a", 0, 0, 0], ["Nd", "4h", 0.1723, 0.6723, 0.5], ["Cu", "2d", 0, 0.5, 0], ["O", "2b", 0, 0, 0.5], ["O", "8k", 0.3612, 0.8612, 0.2413]], "relaxed_in": "r²SCAN", "starting_structure": "a measured one from the Crystallography Open Database"}, "ground_state": {"method": "r²SCAN", "program": "our DFT code", "energy_above_hull_meV_per_atom": 0, "band_gap_eV": 1.54, "magnetic_order_without_4f_moments": "ferromagnetic", "kind_of_order_is_decided_in_this_method": false}, "notes_on_the_results": {"notes": ["With 2% less and more volume (steps of 0.02 in ln V), and the shape and atoms relaxed, in the same magnetic order, the pressure changes by +2.80 and −2.57 GPa, which is a bulk modulus of 134 GPa. Each 1% of volume changes a by 0.35% and c by 0.30%.", "The r²SCAN gap changes by +14 meV when squeezed and by −15 meV when stretched, so dE/d ln V is −0.73 eV and dE/dP is 5.5 meV per GPa.", "The least direct gap changes by +1 meV when squeezed and by −51 meV when stretched. Those make no single slope. The squeezed side alone gives a dE/d ln V of −0.04 eV and the stretched side −2.53, and neither counts as a result.", "The integral of the spin density's size, which is 0.13 μB per atom, changes by −0.19% when squeezed and by +0.19% when stretched, so d ln m/d ln V is 0.10. The net moment doesn't change.", "A slope of under 1 eV in the volume is within the method's error, so even its sign is unsure.", "The remaining notes are on the crystal's structure and ground state.", "The magnetic order is undecided, since the lowest states are too close to rank with confidence.", "The gap depends on the order: in r²SCAN and on the same k-points, another state, with opposed spins and no net moment, has a gap that is 0.13 eV wider.", "Without a U, the gap in r²SCAN of a compound with moments on an open d shell can be several times too narrow."]}, "run_times": {"this_property": ["Our DFT code, r²SCAN relaxation in a fixed cell, 5 runs (18 atoms, 144 k-points, spin-polarised): from 19 s (1 step) to 32 s (4 steps) on 16 vCPUs (AMD EPYC), summing to 2.1 min.", "Our DFT code, r²SCAN single point with band energies, 3 runs (18 atoms, 144 k-points, bands at 34 k-points, spin-polarised): 18 to 21 s each on 16 vCPUs (AMD EPYC), summing to 58 s.", "Together these used 49 vCPU-minutes."]}}